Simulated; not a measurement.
{"formula": "AgFeSe2", "space_group": "I-42d", "property": "relaxed structure and ground state", "method": {"name": "PBEsol", "program": "dft", "in_general": "The crystal is relaxed with density functional theory in a plane-wave PAW code, using PBEsol, a GGA functional, with spin. DFT starts from a learned potential's guess (PET-MAD or PET-OMat) where that lies near the starting structure, and from the starting structure too where the guess goes far. A few collinear magnetic orders are tried wherever a moment survives, and the relaxation keeps the starting symmetry unless such an order lowers it. All this is at 0 K, for perfectly ordered crystals, without zero-point energy, spin–orbit coupling, a Hubbard U or long-range dispersion forces.", "caveats": ["The ground state's runs didn't search the filling of the open d or f shell, so a state of lower energy, perhaps with a gap, may have been missed."]}, "values": {"volume_Å3_per_atom": 22.58, "density_g_per_cm3": 5.91, "formation_energy_eV_per_atom": -0.1, "band_gap_eV": 0.0, "magnetic_order": "antiferromagnetic", "net_spin_moment_μB_per_formula_unit": 0.0, "largest_atomic_spin_moment_μB": 2.92}, "structure": {"cell": {"a": 5.785, "c": 10.796}, "sites": [["Ag", "4a", 0, 0, 0], ["Fe", "4b", 0, 0, 0.5], ["Se", "8d", 0.2903, 0.25, 0.125]], "relaxed_in": "PBEsol", "starting_structure": "a calculated one from the Alexandria database", "before_relaxation": {"space_group": "I-42d", "cell": {"a": 5.92, "c": 11.084}, "sites": [["Ag", "4a", 0, 0, 0], ["Fe", "4b", 0, 0, 0.5], ["Se", "8d", 0.2869, 0.25, 0.125]]}}, "notes_on_the_results": {"notes": ["Relaxed AgFeSe₂: space group I-42d, 8 atoms in the primitive cell, 22.58 Å³ per atom, 5.91 g/cm³", "Neighbours: Ag has 4 Se at 2.59 Å [AgSe₄ tetrahedron, angles 106 to 117°]. Fe has 4 Se at 2.32 Å [FeSe₄ tetrahedron]. Se has 2 Fe at 2.32 Å (117° apart) and 2 Ag at 2.59 Å. The shortest Ag–Ag distance is 3.96 Å, Ag–Fe 3.96 Å and Fe–Fe 3.96 Å.", "Formation energy: −0.100 eV per atom, from fcc Ag (space group Fm-3m), hcp Fe (space group P6_3/mmc, antiferromagnetic in PBEsol, unlike the real metal; PBEsol puts this form 37 meV per atom lower than bcc Fe) and trigonal Se (space group P3_121).", "Magnetism: antiferromagnetic, with no net moment. Spins are opposed in all of the Fe–Fe pairs at 3.96 Å. The spins form alternating (001) layers, 2.7 Å apart. The moments within atomic spheres, whose radii are about 0.4 of each atom's shortest bond and so grow with it, are Fe ±2.92 μB.", "This is the lowest state found from 18 collinear starts. On one structure close to the final one, rougher runs with fewer k-points give the states these energies in meV per Fe, by the share of Fe–Fe pairs that are opposed: this order (all at 3.96 Å and none at 5.79 Å), −402; 3/4 at 3.96 Å and half at 5.79 Å, −326; half at 3.96 Å and all at 5.79 Å, −211; half at 3.96 Å and none at 5.79 Å, −192; parallel, 0. With each relaxed and with the full k-points, this state lies 397 meV per Fe below parallel spins. The list leaves out further states, from −87 up.", "Band gap (PBEsol): none, as the valence and conduction bands overlap, by at least 0.07 eV. The density of states at the Fermi level, averaged over about 0.1 eV, is 0.11 per eV per atom."]}, "run_times": {"this_calculation": ["The learned potential PET-OMat, first guess at the structure, which DFT may not use (8 atoms): 9 s on 4 vCPUs (AMD EPYC).", "PBEsol single point, 19 runs: from 7 s (8 atoms, 200 k-points, light settings) to 45 s (16 atoms, 100 k-points, spin-polarised, light settings) on 4 vCPUs (AMD EPYC), summing to 5.5 min.", "PBEsol single point, 6 runs (16 atoms, 108 k-points, spin-polarised, light settings): 20 to 36 s each on 16 vCPUs, summing to 2.6 min.", "PBEsol relaxation, 2 runs (8 atoms, 200 k-points, spin-polarised): 22 s (5 steps) and 41 s (7 steps) on 4 vCPUs (AMD EPYC).", "PBEsol relaxation, 3 runs (8 atoms, spin-polarised, 5 steps): from 10 s (245 k-points) to 29 s (600 k-points) on 16 vCPUs, summing to 63 s.", "PBEsol single point with band energies, 3 runs (8 atoms, 600 k-points, spin-polarised): from 18 s (bands at 22 k-points) to 98 s (bands at 641 k-points) on 16 vCPUs, summing to 2.5 min.", "Together these used 2.1 vCPU-hours."]}}